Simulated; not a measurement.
{"formula": "Ta3N5", "space_group": "Cmcm", "property": "point defect", "of": {"defect": "In on Ta's site", "site": ["Ta", "8f", 0, 0.1334, 0.56]}, "method": {"name": "r²SCAN supercell at one k-point, searched from several starting structures in PBEsol, corrected for its size, and set against HSE06's band edges, with the energies of the states that are stable or nearly so from a larger supercell of 160 atoms", "program": "VASP 6.6.1, with our DFT code for the band edges and the permittivity, and pydefect 0.10.1 for the correction", "known_error": "This sort of defect wasn't checked systematically, but donors' levels deeper than 0.1 eV were 0.4 eV from measured ones on average, and anion vacancies' 0.6 eV; formation energies were 0.5 eV off for Schottky and Frenkel pairs, nearly all in halides, and a like calculation of neutral oxygen vacancies was 0.8 eV off; those tests had no larger supercell."}, "notes": ["This In has no valence electron left to give once the defect's charge is −2, so at +4 the further holes are on the host's atoms. Only the nearest neighbours are listed, so longer bonds may be left out. An element's sites are numbered in the order in which the structure lists them.", "The remaining notes are on the crystal's structure and ground state.", "The gap in r²SCAN is typically 20 to 30% too narrow, by our tests."], "caution": "Some of these results are doubtful; see the notes after them.", "structure": {"cell": {"a": 3.873, "b": 10.26, "c": 10.296}, "sites": [["Ta", "4c", 0, 0.1968, 0.25], ["Ta", "8f", 0, 0.1334, 0.56], ["N", "4c", 0, 0.7631, 0.25], ["N", "8f", 0, 0.047, 0.1188], ["N", "8f", 0, 0.3079, 0.0741]], "relaxed_in": "r²SCAN", "starting_structure": "a measured one from the Crystallography Open Database"}, "values": {"host_band_gap_eV": 2.24, "stable_charges": null, "transition_levels": [{"charges": "0/-2", "above_valence_band_eV": null, "below_conduction_band_eV": null}], "formation_energy_with_fermi_level_at_valence_band_top_eV": {"0": null, "-1": 6.02, "-2": 6.54}, "formation_energy_with_fermi_level_in_mid_gap_eV": 4.31, "growth_for_these_energies": {"chemical_potentials_from_elements_at_0_K_eV": {"In": 0.0, "Ta": -1.7}, "in_equilibrium_with": ["elemental In", "solid TaN from the Materials Project"]}}, "ground_state": {"method": "r²SCAN", "program": "our DFT code", "energy_above_hull_meV_per_atom": 0, "magnetic_order": "none"}, "notes_on_the_results": {"notes": ["Charges from +4 to −2 were calculated, in a supercell of 80 atoms whose images lie 10.3 Å apart. There, at one mean-value k-point, away from Γ, VASP relaxed 96 defect structures with PBEsol, and then, with r²SCAN, the best at each charge that the defect held. A relaxation stops, often at its first step in the second functional, once it is predicted to gain under 4 meV more in the first or 8 meV in the second, and that gain is counted. One that runs out of steps may have up to 50 meV left. The size correction (after Kumagai and Oba) uses a static permittivity of 33 to 56 by axis. Each of two sites of Ta had its own search through the charges. The numbers here are for the site Ta2, on which the defect costs least in r²SCAN, to within 0.05 eV, at a charge of +4.", "Aligned by the mean electrostatic potential, HSE06's valence-band top lies 0.43 eV below r²SCAN's, and its conduction-band bottom 0.22 eV above r²SCAN's, whose gap is 1.58 eV with the supercell's settings. These values leave out spin–orbit coupling, which hardly changes the ground state's gap. Unless it is said below, a deep level stays put while those edges move, so its depth changes by that edge's shift.", "With r²SCAN, VASP also relaxed the states that are stable or nearly so in a larger supercell, of 160 atoms whose images lie 12.9 Å apart, and corrected them likewise. That changed their energies by +0.14 eV at +4, +0.10 eV at +3, +0.05 eV at +2, 0.00 eV at +1, +0.06 eV at 0, +0.05 eV at −1 and +0.06 eV at −2. The results include those changes, while the structures, the relaxation that follows a capture and any other state's energy are the first cell's. Counting from the valence-band top, the first cell alone gave (+4/−2) unsettled at 0.84 eV.", "The level (0/−2) isn't given: a further hole may well be held like the one before it, but this method can't show how deeply.", "At a charge of −2, it has 6 N at 2.05 to 2.45 Å, where Ta had 6 N at 1.95 to 2.26 Å. At a charge of +4, it has 5 N at 2.05 to 2.47 Å, where Ta had 6 N at 1.95 to 2.26 Å (of which 1 N is now 2.58 Å away), and one N atom has moved 1.7 Å off its site, and two N have formed a bond of 1.13 Å.", "By these energies the crystal can't form from N₂ at 1000 K and 1 bar (−1.03 eV for N), so the growth that needs the least of that gas is taken, whether or not it is the best.", "The following capture's numbers are only for information, and aren't settled, since the energy of one of its two charges isn't. At a charge of +4 the defect can capture an electron from the conduction-band bottom, which frees 1.21 eV. The atoms then move, by 2.5 amu^½ Å in mass-weighted distance, and give 0.75 eV to phonons, so the emission peaks at 0.46 eV. Of that relaxation, 0.13 eV is the correction for the cell's size, mostly for the ions' polarisation beyond it. The motion and its forces are only those within the cell. By the forces that set off that motion, the phonons' mean energy is 102 meV, and so the Huang–Rhys factor is 7.4. That makes the band 0.65 eV wide at half its height in the cold, and 0.66 eV at 300 K. The two states' parabolas cross 0.07 eV up, which is the classical barrier to capture without light. Any error in HSE06's gap passes into these energies. This capture is at the level (+4/+3), 1.03 eV above the valence-band top and 1.21 eV below the conduction-band bottom. That isn't among the levels above, since the state at a charge of +3 misses being stable by 0.20 eV where it comes nearest. In that state, with one unpaired electron and 65% of the atoms' spin on two N, it has 6 N at 2.06 to 2.44 Å, where Ta had 6 N at 1.95 to 2.26 Å, and one N atom has moved 1.6 Å off its site, and two N have formed a bond of 1.18 Å.", "The levels on the other site are only for information, and are from r²SCAN's energies in the first supercell, counted from HSE06's valence-band top. On Ta1 it costs 0.27 eV less in mid-gap, and has (+4/−2) at 0.67 eV.", "These further numbers aren't settled. By r²SCAN's own states, at +4, +3, +2, +1, 0, −1 and −2, (0/−1) lies 0.60 eV inside the valence band, and (+4/−2) lies 0.82 eV above the valence-band top.", "Whether a charge more positive than 0 is stable isn't known, since that turns on an energy that this method can't give.", "These numbers aren't settled, and are only for information. The charges that came out stable are +4 and −2. With the Fermi level at the valence-band top, the formation energy came out at 1.60 eV at a charge of +4, 2.63 eV at +3, 4.01 eV at +2, 5.20 eV at +1 and 6.01 eV or less at 0. A bound isn't a run's energy, but that of the next charge with a weakly bound carrier added. Counted from the valence-band top, the runs put the level (+4/−2) at 0.82 eV.", "No functional gave this defect settled charges or levels, so there are none to compare.", "Across a series of dopants on Ta's site in this crystal, r²SCAN and HSE06 agree on the trend of the levels that both give as values. Among 7 dopants, 10 pairs of those levels have the same charges and lie at least 5% of the gap apart in some functional, and both put 10 of these pairs in the same order. That leaves out any level that one of them doesn't settle, on which they may agree less. On whether a dopant can turn positive, negative, both or neither anywhere in the gap, they agree for 10 of the 10 whose stable charges both give. DD-RSH-CAM has too few of those levels to be compared."]}, "run_times": {"this_property": ["Our DFT code, r²SCAN single point (16 atoms, 48 k-points): 7 s on 4 vCPUs (AMD EPYC).", "Our DFT code, HSE06 single point with band energies (16 atoms, 81 k-points, bands at 10 k-points): 2.4 min on 16 vCPUs (AMD EPYC).", "Our DFT code, r²SCAN single point with band energies (16 atoms, 96 k-points, bands at 4 k-points): 10 s on 4 vCPUs (AMD EPYC).", "Our DFT code, r²SCAN DFPT Γ-point phonons, permittivity and Born charges with their ground state (16 atoms, 80 k-points, further k-points of its own for the field's response): 58 s on 16 vCPUs (Intel Xeon).", "pydefect, finite-size charge corrections, 109 runs: 2 to 5 s each on 4 vCPUs, summing to 4.6 min.", "Its runs, timed or not, include those on the perfect crystal, and any on an element, but not those behind its hull of competing phases."]}}